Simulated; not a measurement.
{"material": "amorphous Ta₄₈W₂₆Ge₁₇Ti₉ oxide", "nominal_atomic_percent": {"Ge": 4.86, "O": 71.43, "Ta": 13.71, "Ti": 2.57, "W": 7.43}, "how_its_cells_were_made": "The learned potential PET-MAD-S 1.6 cooled 6 melts of about 102 atoms (starting temperature 3900 to 4400 K) at 86 to 96 K/ps, with its pressure corrected to DFT's, to 45% of their starting temperature, and then to 300 K in a few ps. VASP, in r²SCAN+rVV10 without spin, then relaxed each glass's atoms and volume at 0 K. Springs kept the hot anions from pairing. So fast a quench leaves more disorder than a real glass has, and the composition may really crystallise or unmix.", "cell": "Number 1 of 6. One cell's values scatter about the glass's.", "atoms_in_the_cell": {"Ge": 5, "O": 72, "Ta": 14, "Ti": 3, "W": 7}, "structure": {"method": "A learned potential's quench, last relaxed in r²SCAN+rVV10 by our DFT code.", "cubic_cell_side_angstrom": 12.055, "positions_angstrom": {"Ge": [[0.63, 4.18, 7.73], [5.04, 9.91, 10.28], [3.08, 2.64, 9.28], [11.6, 1.52, 7.18], [1.01, 9.99, 5.21]], "O": [[2.44, 1.06, 9.13], [6.08, 10.27, 8.92], [1.54, 10.82, 8.35], [6.8, 11.67, 3.31], [9.08, 9.42, 5.74], [8.2, 10.33, 1.19], [8.96, 4.12, 4.44], [0.44, 10.39, 3.61], [8.56, 6.56, 3.22], [8.6, 6.85, 8.5], [1.98, 8.55, 5.28], [2.74, 2.26, 4.25], [5.45, 5.52, 10.43], [6.42, 5.53, 1.86], [4.63, 9.41, 5.53], [4.26, 11.67, 4.02], [5.96, 10.5, 11.64], [9.72, 7.93, 0.19], [6.41, 5.15, 4.81], [2.75, 3.23, 10.89], [9.36, 4.11, 7.13], [10.33, 5.06, 0.78], [8.3, 1.53, 4.33], [11.78, 10.64, 10.04], [6.55, 0.89, 8.92], [5.42, 9.83, 2.33], [10.56, 1.95, 5.85], [2.0, 0.14, 2.43], [1.66, 8.67, 10.47], [6.94, 8.83, 4.1], [4.0, 8.99, 7.83], [11.77, 9.99, 6.35], [1.22, 1.46, 6.6], [2.33, 3.72, 8.11], [9.51, 9.62, 8.34], [2.14, 11.24, 5.74], [6.71, 8.56, 7.18], [3.55, 10.78, 10.25], [6.57, 3.49, 11.97], [4.34, 11.54, 7.46], [1.53, 4.7, 1.03], [4.34, 6.71, 5.41], [3.62, 1.72, 6.79], [1.08, 4.02, 6.0], [11.7, 6.61, 10.77], [2.58, 6.23, 10.05], [7.68, 3.27, 9.4], [3.99, 4.13, 5.92], [4.71, 0.21, 1.42], [1.47, 11.23, 0.05], [7.26, 2.35, 6.68], [6.66, 4.81, 7.62], [11.39, 10.34, 1.18], [4.77, 3.0, 8.93], [11.66, 2.88, 8.28], [3.33, 2.62, 1.66], [2.16, 9.32, 1.82], [9.61, 4.88, 9.97], [11.04, 0.09, 7.9], [0.04, 5.6, 8.4], [7.31, 0.87, 1.25], [5.44, 1.96, 3.41], [7.85, 5.97, 11.64], [7.61, 3.26, 2.5], [6.49, 10.97, 5.92], [9.9, 8.86, 3.04], [4.56, 6.4, 7.83], [8.71, 6.99, 5.87], [11.93, 8.42, 8.56], [4.28, 5.15, 0.58], [4.83, 8.2, 10.45], [2.01, 7.14, 7.64]], "Ta": [[0.89, 7.06, 9.41], [7.53, 5.04, 3.37], [2.57, 0.04, 7.36], [3.27, 7.85, 6.51], [8.91, 2.81, 5.69], [1.64, 10.47, 10.37], [11.31, 10.21, 8.23], [8.45, 4.96, 8.49], [8.61, 8.2, 4.35], [8.53, 8.34, 7.27], [9.78, 9.39, 1.29], [9.96, 6.06, 11.49], [6.34, 11.1, 1.3], [3.72, 0.91, 2.82]], "Ti": [[5.64, 10.32, 4.13], [5.27, 5.44, 6.34], [4.28, 6.67, 9.63]], "W": [[6.3, 5.16, 0.02], [2.64, 2.94, 5.88], [2.96, 3.95, 0.53], [1.13, 10.66, 1.84], [7.11, 1.55, 2.92], [5.49, 10.1, 7.13], [6.47, 2.49, 8.37]]}}, "density": {"method": "The volume that VASP's r²SCAN+rVV10 gave after the learned potential's quench.", "known_error": "It was 4% from the measured density (root mean square) in 45 oxide glasses and dense films.", "caution": "Some of these results are doubtful; see the notes after them.", "g_per_cm3": 5.19, "notes_on_the_results": {"caution": ["In this cell, 9.2% of the volume lies over 2.2 Å from any atom, where another cell of this glass has 1%. Such holes can put the density, the conductivity and the dielectric constants far under a dense film's."]}}, "thermal_conductivity": {"method": "Calculated by the harmonic theory of Allen and Feldman, in r²SCAN+rVV10 without spin, by our plane-wave PAW DFT code. That relaxed the cell's atoms again at its volume, to 0.003 eV/Å, and found its force constants by perturbation theory, at 500 eV and Γ. They were interpolated to 4×4×4 wavevectors, with the long-ranged forces of the Born charges. A mode's diffusivity sums its couplings to the others by the heat flux, and we gave that sum's delta function a Gaussian's standard deviation of 1.1 meV, which is four spacings of the lower half of the modes. The modes have Bose–Einstein statistics, and the structure is frozen at every temperature. Anharmonicity, the long free paths of sound waves, any electrons' heat and a film's interfaces are left out.", "known_error": "It usually reads low, and it failed its check on films. For about 55 bulk oxide glasses at room temperature, it gave a median 0.8 of the measured value, and 0.65 to 1.1 for eight in ten. About a quarter of those were measured as diffusivities, which we multiplied by our own heat capacities. For 19 oxide and nitride films the median was 0.8 too, but that range was 0.5 to 1.6, and it predicted the changes between one laboratory's films no better than assuming none. In–Zn and In–Ga–Zn oxides read 0.45 to 0.75, and no oxide of Hf or Zr could be checked. Other temperatures are nearly unchecked, and the cold values can be much lower still, as Si₃N₄'s was at 100 K.", "at_300_k_w_per_m_k": 0.44, "along_x_y_and_z_at_300_k_w_per_m_k": [0.409, 0.437, 0.473], "by_temperature_w_per_m_k": {"100 K": 0.257, "150 K": 0.327, "200 K": 0.376, "250 K": 0.412, "300 K": 0.44, "400 K": 0.478, "500 K": 0.501, "600 K": 0.516}}, "dielectric_response": {"method": "Perturbation theory in r²SCAN+rVV10 by our DFT code, on a shifted 2×2×2 mesh, with the ions' part from the harmonic modes at Γ. One soft mode can dominate that part in a cell.", "known_error": "These weren't themselves checked against measurements. In 356 oxide cells both constants were a median 2% above those of a method in VASP, whose static constant erred by about 25% against measured oxides. That one was 1.6 to 1.8 times too high for five of nine films with much La or Zr, and only 0.4 to 0.6 of the four highest measured constants, those of Nb₂O₅, SrTa₂O₆, LaLuO₃ and a bismuth borate.", "electronic_dielectric_constant": 3.3, "static_dielectric_constant": 10.7, "mean_born_charges_e": {"Ge": 3.83, "O": -2.1, "Ta": 5.72, "Ti": 4.9, "W": 5.29}}, "run_times": ["r²SCAN+rVV10 relaxation, perturbation theory with a field and Allen–Feldman sums in our DFT code (101 atoms): 1,586 s on 16 vCPUs (AMD EPYC)."]}